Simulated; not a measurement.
{"formula": "Na3Ac2(BO3)3", "space_group": "Amm2", "property": "refractive index and optical absorption", "method": {"name": "r²SCAN by independent particles, moved to HSE06's gap, without excitons, local fields, phonons or spin–orbit coupling", "program": "dft", "known_error": "In our tests on 54 crystals with direct gaps over 1.2 eV, it missed the refractive index measured below the gap by 3% on average, while Abbe numbers were about a quarter too high, and absorption near the edge was often only half the measured."}, "notes": ["The remaining notes are on the crystal's structure and ground state.", "The gap in r²SCAN is typically 20 to 30% too narrow, by our tests."], "values": {"refractive_index_at_long_wavelengths": 1.68, "electronic_permittivity": 2.82, "refractive_index_at_589_nm": 1.7, "refractive_index_at_589_nm_by_polarisation": {"along a": 1.7, "along b": 1.7, "along c": 1.69}, "birefringence_at_long_wavelengths": 0.014, "birefringence_at_589_nm": 0.014, "abbe_number": 59, "onset_of_direct_absorption_at_1_per_μm_eV": 5.64, "onset_above_band_gap_eV": 0.45, "onset_of_direct_absorption_at_10_per_μm_eV": 7.64, "direct_absorption_at_589_nm_per_μm": 0, "efficiency_of_an_ideal_solar_cell_0.5_μm_thick_by_direct_absorption_percent": 0.0}, "structure": {"cell": {"a": 5.209, "b": 11.56, "c": 7.604}, "sites": [["Na", "2a", 0, 0, 0], ["Na", "2a", 0, 0, 0.4025], ["Na", "2b", 0.5, 0, 0.6377], ["Ac", "4e", 0.5, 0.2136, 0.254], ["B", "2b", 0.5, 0, 0.0187], ["B", "4d", 0, 0.2102, 0.5749], ["O", "2b", 0.5, 0, 0.2019], ["O", "4d", 0, 0.1819, 0.1559], ["O", "4e", 0.5, 0.1029, 0.931], ["O", "8f", 0.2304, 0.1555, 0.5394]], "relaxed_in": "r²SCAN", "starting_structure": "a guess, made by putting other elements into another crystal's structure, and relaxing or resizing it with learned potentials"}, "ground_state": {"method": "r²SCAN", "program": "dft", "energy_above_hull_meV_per_atom": 6, "magnetic_order": "none"}, "notes_on_the_results": {"notes": ["Every transition is moved up by 1.07 eV, which makes the least direct gap 5.19 eV, as in HSE06. That is also its band gap.", "The transition across r²SCAN's least direct gap, at Γ, is forbidden or nearly so: its Kane energy 2|p|²/m is under 0.01 eV. The first transition at that point whose mean Kane energy is 1 eV or more lies 1.40 eV higher.", "Direct absorption that is under 1 per μm, but can still matter in a thick piece, begins at the least direct gap of 5.19 eV.", "Some polarisation reaches 1 per μm at 5.56 eV, and at 6.23 eV all of them do, a spread of 0.67 eV. By axis, it is first reached at 5.56 eV along a, 6.09 eV along b and 6.23 eV along c.", "Up to 12 eV, the mean ε₂, smoothed by 0.1 eV, has a peak of 4.0 at 10.4 eV.", "The onsets share the error of HSE06's gap. In our tests on crystals other than halides to which it gave 4 to 6 eV, HSE06 missed 14 measured band gaps by 0.4 eV on average, nearly always too narrow, and 28 edges of absorption by as much, either way."]}, "run_times": {"this_property": ["HSE06 single point with band energies (17 atoms, 36 k-points, bands at 4 k-points): 60 s on 16 vCPUs (Intel Xeon).", "r²SCAN single point with independent-particle optics, 2 runs (17 atoms, 72 k-points): 34 s (1 k-point for the optics, 54 empty bands) and 9.2 min (74 empty bands, k·p interpolation between the k-points) on 4 vCPUs (Intel Xeon).", "Together these used 55 vCPU-minutes."]}}